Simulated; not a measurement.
{"subject": "Diffusion of one Nb adatom at a B step (with a triangular microfacet) of Ti(0001)", "series": ["Adatoms at a B step (with a triangular microfacet) of Ti(0001), in which the adatom changes", "Nb adatoms at a B step (with a triangular microfacet) of metals' close-packed faces, in which the substrate's metal changes"], "substrate": "The cell has Ti₁₀₈ and one adatom, in 8.70 × 20.62 Å at 90°, and is 25.3 Å high. It was cut from the hcp crystal (a = 2.901 Å in PBEsol, and r²SCAN+rVV10's c/a of 1.580), with close-packed rows along x, and its lowest 54 atoms are held. The slab is the vicinal (1 0 -1 8) face, whose straight steps have no kinks and lie only four or five rows apart. In PBEsol the slab's moments of over 0.3 μB are of both signs. The clean slab was relaxed in each semilocal method, also from one random shake, which found nothing lower by over 0.02 eV. No other reconstruction was tried, whatever the real face does.", "method": {"PBEsol": "Plane-wave PAW in the DFT code, with a cutoff of 420 eV (the middle of a smooth one), 4 × 2 k-points shifted off Γ, Gaussian smearing of 0.15 eV extrapolated to zero, and a dipole correction. Spin is collinear, with a free moment. Each site and saddle is converged to 0.03 eV/Å on DFT's own forces, and each saddle's DFT curvature along its path is negative or nearly zero, unless a doubt says otherwise. Forces had an SCF tolerance of 1e-6 eV an atom, which is looser than the default. Each energy had the default, and the program's search for lower electronic states. In a magnetic slab that search keeps the order of the slab's moments.", "r²SCAN+rVV10": "Converged in the same way at its own lattice constant (+0.9%), with a cutoff of 450 eV. PBEsol's points didn't give its barriers, so it had a search of its own, from those paths.", "RPBE": "Converged in the same way at its own lattice constant (+2.3%), with a cutoff of 420 eV. PBEsol's points didn't give its barriers, so it had a search of its own, from those paths.", "search": "The learned potential PET-MAD-S v1.6.0, corrected to this case's 73 PBEsol points, proposed the structures. From 21 unlike places it found 6 sites and traced 5 paths between sites, and 2 exchanges with one surface atom, of which DFT followed the lowest if it came within about 0.6 eV of the hops. Every energy here is DFT's, but which sites a saddle joins, and the stability of each point in other directions, rest on that corrected potential.", "left_out": "The energies have no zero-point or thermal part, and no spin–orbit coupling. The cell is neutral, and the surface has no defects but those named."}, "known_errors": ["Against 5 measured barriers along steps, r²SCAN+rVV10's median error is 35% (0.27 eV), and against 10 measured Ehrlich–Schwoebel barriers it is 0.15 eV (120% of their mean size), with 0.68 eV the worst. PBEsol's are 39% and 136%, and RPBE's 30% and 98%. Always guessing the median measured value would err by 18% and 0.05 eV (44%), so both miss our marks. It was noticed afterwards that one measured descent probably counts from a trap at the step's brink. Counted so, r²SCAN+rVV10's median error falls to 0.10 eV (85%), which still misses. Real steps have kinks, at which descent can be easier. On flat faces, mostly of metals, r²SCAN+rVV10's barriers have a median error of 26% against 87 measurements, which misses our mark of 20%.", "Against 26 measured adsorption energies of metal atoms, nearly all on metals, r²SCAN+rVV10's median error is 26% (0.53 eV; always guessing the measured median gives 15%), and it binds too strongly in 21. That misses our mark of 10%.", "A harder search from other starts, begun on another potential, was made for 7 random cases of this sort (1 slower one had not ended, and may do worse). It changed none of 27 barriers by over 0.03 eV, and 1 more had a value in only one of the searches. Rearranged structures are only met by chance, and it met one over 0.1 eV below the usual search's lowest in none of those cases.", "In 4 random cases at steps, one more layer with a finer k-mesh and more vacuum changed barriers by a mean of 0.02 eV (4% of their mean size) and at most 0.05 eV, and adsorption energies by a mean of 0.01 eV (1% or less of their mean size) and at most 0.01 eV. It changed one case's Ehrlich–Schwoebel barriers by more, from +0.09 to -0.06 eV by a hop, and from -0.07 to -0.16 by exchange. Wider terraces weren't tried. "], "meanings": "An adsorption energy is from the clean slab and the free atom, and is negative where the atom binds. The terrace's hop runs along the step, between the first and second rows behind the edge's own. A barrier for descending counts from the lowest site at the brink, or from the terrace's if the brink has none. An Ehrlich–Schwoebel barrier is the descent's saddle less that of the terrace's hop. In an exchange the adatom takes the place of an atom of the edge, and pushes it out to the step's foot. Exchange on the terrace and along the foot isn't covered, though on some (100) faces it is the terrace's easier move.", "doubts": ["Some of these results are doubtful; see the notes after them."], "energies_eV": {"barrier for hopping on the terrace": {"PBEsol": 0.038, "RPBE": 0.056}, "barrier for hopping along the step's foot": {"PBEsol": 0.435, "r²SCAN+rVV10": 0.372, "RPBE": 0.323}, "barrier for descending by a hop": {"PBEsol": 1.33, "r²SCAN+rVV10": 1.468, "RPBE": 1.408}, "Ehrlich–Schwoebel barrier, by a hop": {"PBEsol": 1.294, "RPBE": 1.317}, "barrier for descending by exchange": {"PBEsol": 0.136, "r²SCAN+rVV10": 0.307, "RPBE": 0.201}, "Ehrlich–Schwoebel barrier, by exchange": {"PBEsol": 0.1, "RPBE": 0.109}, "energy at the step's foot, from the terrace": {"PBEsol": -1.274, "RPBE": -1.065}, "adsorption energy at the step's foot": {"PBEsol": -7.282, "r²SCAN+rVV10": -6.162, "RPBE": -5.921}, "adsorption energy in the rearranged structure": {"PBEsol": -7.405}}, "not_found": ["r²SCAN+rVV10 has no barrier for hopping on the terrace, as its search found no stable site or no path for that."], "agreement_between_methods": ["The barrier for hopping along the step's foot spans 0.112 eV among these 3 methods, or 30% of their mean size.", "The adsorption energy at the step's foot spans 1.361 eV among these 3 methods, or 21% of their mean size.", "Of descent by a hop and descent by exchange, descent by exchange is lower in PBEsol, r²SCAN+rVV10 and RPBE.", "They agree on the sign of each energy that more than one of them gives."], "rates_per_second": {"about": "At 25, 100, 250 and 400 °C, for crossing one copy of that saddle from the site that its barrier counts from, by transition-state theory with no tunnelling or recrossing. Every method takes PBEsol's prefactors, which treat the adatom alone, on a held slab, as a quantum harmonic oscillator. The prefactors haven't been checked against measurements, and an error of 0.1 eV in a barrier changes a rate 49-fold at 25 °C and 5.6-fold at 400 °C.", "hopping on the terrace": {"prefactor": "2.5e12, 2.5e12, 2.5e12, 2.5e12 (from vibrations of 1.8, 2.2 and 5.2 THz at the site, and 1.7 and 4.7 THz across the saddle)", "note": "The barrier is under 3 kT from 25 °C in PBEsol and RPBE. The motion is then no longer by separate hops, and the rate is only a scale.", "PBEsol": "5.8e11, 7.8e11, 1.1e12, 1.3e12", "RPBE": "2.9e11, 4.4e11, 7.3e11, 9.6e11", "fastest_over_slowest": "2, 1.8, 1.5, 1.4"}, "hopping along the step's foot": {"prefactor": "2.9e12, 2.9e12, 2.9e12, 2.9e12 (from vibrations of 2.5, 3.9 and 5.2 THz at the site, and 3.4 and 5.1 THz across the saddle)", "PBEsol": "1.3e5, 3.8e6, 1.8e8, 1.6e9", "r²SCAN+rVV10": "1.5e6, 2.7e7, 7.5e8, 4.7e9", "RPBE": "1.0e7, 1.2e8, 2.2e9, 1.1e10", "fastest_over_slowest": "78, 33, 12, 6.9"}, "descending by a hop": {"prefactor": "1.5e12, 1.5e12, 1.5e12, 1.5e12 (from vibrations of 1.9, 2.5 and 5.3 THz at the site, and 3.4 and 4.7 THz across the saddle)", "PBEsol": "5.1e-11, 1.7e-6, 2.4e-1, 1.7e2", "r²SCAN+rVV10": "2.4e-13, 2.3e-8, 1.1e-2, 1.6e1", "RPBE": "2.4e-12, 1.5e-7, 4.2e-2, 4.4e1", "fastest_over_slowest": "2.2e2, 73, 21, 11"}, "descending by exchange": {"prefactor": "2.5e12, 2.5e12, 2.5e12, 2.5e12 (assumed to be that for hopping on the terrace, so these rates may be tenfold off or more)", "note": "The barrier is under 3 kT from 400 °C in PBEsol. The motion is then no longer by separate hops, and the rate is only a scale.", "PBEsol": "1.3e10, 3.7e10, 1.2e11, 2.4e11", "r²SCAN+rVV10": "1.6e7, 1.8e8, 2.8e9, 1.3e10", "RPBE": "1.0e9, 4.9e9, 2.9e10, 7.9e10", "fastest_over_slowest": "7.8e2, 2.0e2, 44, 19"}}, "sites_and_saddles_in_PBEsol": {"terrace site": {"nearest_neighbours_A": "1 Ti at 2.26", "distance_beyond_the_edge's_row_A": -4.3, "height_over_the_edge's_row_A": 1.89, "most_displaced_atom_of_the_slab": "Ti, by 0.38 Å", "adatom's_Hirshfeld_moment_muB_along_the_top_layer's": -0.52, "change_in_the_work_function_eV": -0.14, "atoms_around_the_adatom_A": "Nb 0.00 0.00 0.00; Ti 0.00 -0.42 -2.22; Ti -1.38 2.00 -1.34; Ti 1.38 2.00 -1.34; Ti -2.70 -0.40 -1.70; Ti 2.70 -0.40 -1.70; Ti -1.44 -2.99 -2.29; Ti 1.44 -2.99 -2.29"}, "saddle on the terrace": {"energy_over_the_terrace_site_eV": 0.038, "nearest_neighbours_A": "1 Ti at 2.45, 1 Ti at 2.49, 1 Ti at 2.77", "distance_beyond_the_edge's_row_A": -3.59, "height_over_the_edge's_row_A": 1.91, "most_displaced_atom_of_the_slab": "Ti, by 0.24 Å", "adatom's_Hirshfeld_moment_muB_along_the_top_layer's": -1.15, "change_in_the_work_function_eV": -0.15, "adatom's_rough_share_of_the_motion_along_the_path": 0.74, "atoms_around_the_adatom_A": "Nb 0.00 0.00 0.00; Ti 0.93 1.48 -1.71; Ti -0.52 -1.04 -2.20; Ti -1.91 1.37 -1.47; Ti 2.19 -1.02 -1.90; Ti -0.56 3.74 -1.02; Ti -3.36 -1.06 -1.93"}, "site at the brink": {"energy_over_the_terrace_site_eV": 0.002, "nearest_neighbours_A": "1 Ti at 2.25", "distance_beyond_the_edge's_row_A": -1.79, "height_over_the_edge's_row_A": 1.82, "most_displaced_atom_of_the_slab": "Ti, by 0.45 Å", "adatom's_Hirshfeld_moment_muB_along_the_top_layer's": -0.53, "change_in_the_work_function_eV": -0.11, "atoms_around_the_adatom_A": "Nb 0.00 0.00 0.00; Ti -0.01 -0.42 -2.21; Ti 1.33 2.03 -1.31; Ti -1.34 2.02 -1.31; Ti 2.73 -0.25 -1.64; Ti -2.75 -0.25 -1.64; Ti 1.42 -2.93 -2.27; Ti -1.44 -2.93 -2.27"}, "saddle of the descent by a hop": {"energy_over_the_terrace_site_eV": 1.332, "nearest_neighbours_A": "1 Ti at 2.18, 1 Ti at 2.31", "distance_beyond_the_edge's_row_A": 0.34, "height_over_the_edge's_row_A": 1.34, "most_displaced_atom_of_the_slab": "Ti, by 0.50 Å", "adatom's_Hirshfeld_moment_muB_along_the_top_layer's": 0.01, "change_in_the_work_function_eV": -0.08, "adatom's_rough_share_of_the_motion_along_the_path": 0.77, "atoms_around_the_adatom_A": "Nb 0.00 0.00 0.00; Ti -1.83 0.10 -1.19; Ti 1.44 -0.17 -1.80; Ti -0.29 -2.33 -1.72; Ti -0.35 1.06 -3.27; Ti 2.57 -2.65 -1.77"}, "saddle of the descent by exchange": {"energy_over_the_terrace_site_eV": 0.138, "nearest_neighbours_A": "1 Ti at 2.37, 1 Ti at 2.41, 1 Ti at 2.75, 1 Ti at 2.84", "distance_beyond_the_edge's_row_A": -1.25, "height_over_the_edge's_row_A": 1.63, "most_displaced_atom_of_the_slab": "Ti, by 0.32 Å", "adatom's_Hirshfeld_moment_muB_along_the_top_layer's": 0.09, "change_in_the_work_function_eV": -0.07, "adatom's_rough_share_of_the_motion_along_the_path": 0.58, "atoms_around_the_adatom_A": "Nb 0.00 0.00 0.00; Ti -0.65 1.84 -1.35; Ti 0.90 -1.02 -1.99; Ti -2.00 -0.86 -1.68; Ti 2.07 1.48 -1.27; Ti -0.57 0.30 -3.76; Ti -3.51 1.54 -1.22; Ti 3.75 -0.79 -1.64"}, "site at the step's foot": {"energy_over_the_terrace_site_eV": -1.274, "nearest_neighbours_A": "1 Ti at 2.43, 1 Ti at 2.49, 1 Ti at 2.66, 1 Ti at 2.90", "distance_beyond_the_edge's_row_A": 2.15, "height_over_the_edge's_row_A": -0.21, "most_displaced_atom_of_the_slab": "Ti, by 0.37 Å", "adatom's_Hirshfeld_moment_muB_along_the_top_layer's": 0.0, "change_in_the_work_function_eV": -0.01, "atoms_around_the_adatom_A": "Nb 0.00 0.00 0.00; Ti -0.46 1.54 -1.82; Ti -0.39 -2.45 -0.10; Ti 1.01 -1.02 -2.24; Ti -1.79 -1.00 -2.05; Ti 2.34 1.23 -1.48; Ti 2.37 -1.99 -0.22; Ti -3.31 1.27 -1.47; Ti -3.37 -2.13 -0.24; Ti 1.00 3.91 -0.95"}, "saddle along the step's foot": {"energy_over_the_terrace_site_eV": -0.839, "nearest_neighbours_A": "2 Ti at 2.59, 1 Ti at 2.67, 2 Ti at 2.68", "distance_beyond_the_edge's_row_A": 2.32, "height_over_the_edge's_row_A": -0.09, "most_displaced_atom_of_the_slab": "Ti, by 0.14 Å", "adatom's_Hirshfeld_moment_muB_along_the_top_layer's": 0.01, "change_in_the_work_function_eV": 0.02, "adatom's_rough_share_of_the_motion_along_the_path": 0.57, "atoms_around_the_adatom_A": "Nb 0.00 0.00 0.00; Ti 1.45 1.17 -1.80; Ti -1.45 1.17 -1.80; Ti 0.00 -1.16 -2.40; Ti 1.42 -2.24 -0.39; Ti -1.43 -2.24 -0.39; Ti 0.00 3.69 -1.13; Ti 2.97 -1.23 -2.35; Ti -2.98 -1.23 -2.35"}, "rearranged structure": {"energy_over_the_terrace_site_eV": -1.397, "nearest_neighbours_A": "1 Ti at 2.46, 1 Ti at 2.75, 1 Ti at 2.76, 1 Ti at 2.77, 2 Ti at 2.79, 1 Ti at 2.89, 1 Ti at 2.91", "distance_beyond_the_edge's_row_A": -0.28, "height_over_the_edge's_row_A": 0.14, "most_displaced_atom_of_the_slab": "Ti, by 2.17 Å, with its neighbours 1 Ti at 2.45, 1 Nb at 2.46, 1 Ti at 2.80, 1 Ti at 2.81 Å", "adatom's_Hirshfeld_moment_muB_along_the_top_layer's": 0.0, "change_in_the_work_function_eV": 0.0, "atoms_around_the_adatom_A": "Nb 0.00 0.00 0.00; Ti 0.00 2.45 0.28; Ti -0.01 -1.10 -2.52; Ti 1.48 -2.27 -0.52; Ti -1.50 -2.27 -0.52; Ti 1.39 1.45 -1.95; Ti -1.40 1.44 -1.94; Ti 2.87 0.38 -0.02; Ti -2.88 0.37 -0.02; Ti 2.88 -1.03 -2.43; Ti -2.91 -1.03 -2.44"}}, "clean_surface": {"work_function_eV": {"PBEsol": 4.04, "r²SCAN+rVV10": 3.88, "RPBE": 3.73}, "largest_Hirshfeld_moment_of_an_atom_muB": {"PBEsol": 0.6, "r²SCAN+rVV10": 1.8, "RPBE": 1.23}}, "free_atom": {"moment_muB": {"PBEsol": 5.0, "r²SCAN+rVV10": 5.0, "RPBE": 5.0}, "has_fractional_occupations_in": ["PBEsol"]}, "notes_on_the_results": {"doubts": ["The search met a structure in which the atom has gone beneath the surface, or displaced or reacted with its atoms, and which is 0.12 eV lower in PBEsol and 0.14 eV lower in r²SCAN+rVV10. So any barriers are those of a metastable adatom. In PBEsol that structure is the exchange's end.", "For the saddle on the terrace, the program warned in PBEsol of saddle point.", "For the saddle on the terrace, site at the step's foot and rearranged structure, the program warned in PBEsol that it couldn't confirm the electronic state as the lowest.", "For the saddle of the descent by exchange, the program warned in RPBE that it couldn't confirm the electronic state as the lowest."]}, "run_times": ["r²SCAN+rVV10 relaxation of a bulk metal in the DFT code (2 atoms): 12 s on 8 vCPUs (AMD EPYC).", "r²SCAN+rVV10 relaxation of a clean slab (108 atoms): 9,922 s on 16 vCPUs (AMD EPYC).", "PBEsol relaxation of a bulk metal in the DFT code (2 atoms): 9 s on 8 vCPUs (AMD EPYC).", "PBEsol relaxation of a clean slab, 2 runs (108 atoms): 1,695 to 2,604 s each on 16 vCPUs (AMD EPYC, Intel Xeon).", "search for sites and paths on the learned potential PET-MAD-S v1.6.0 (109 atoms): 419 s on 8 vCPUs (AMD EPYC).", "PBEsol single points that steer the search in the DFT code, 8 runs (109 atoms): 52 to 114 s each on one H100.", "search for sites and paths on the learned potential PET-MAD-S v1.6.0, corrected to the DFT points so far, 12 runs (109 atoms): 290 to 2,041 s each on 8 vCPUs (AMD EPYC, Intel Xeon).", "PBEsol points that settle a minimum, and its search for lower states, in the DFT code, 6 runs (109 atoms): 115 to 210 s each on one H100.", "PBEsol points that settle a saddle, and its search for lower states, in the DFT code, 7 runs (109 atoms): 147 to 294 s each on one H100.", "PBEsol single point of a clean slab, with the search for lower states, in the DFT code (108 atoms): 4,026 s on 16 vCPUs (Intel Xeon 6975P-C).", "PBEsol states of a free atom in the DFT code (1 atoms): 28 s on 8 vCPUs (AMD EPYC).", "PBEsol single points for the adatom's vibrations in the DFT code, 6 runs (109 atoms): 59 to 97 s each on one H100.", "r²SCAN+rVV10 single point of a clean slab, with the search for lower states, in the DFT code (108 atoms): 2,130 s on 16 vCPUs (AMD EPYC).", "r²SCAN+rVV10 states of a free atom in the DFT code (1 atoms): 89 s on 8 vCPUs (AMD EPYC).", "r²SCAN+rVV10 points that settle a minimum, and its search for lower states, in the DFT code, 9 runs (109 atoms): 115 to 335 s each on one H100.", "r²SCAN+rVV10 points that settle a saddle, and its search for lower states, in the DFT code, 11 runs (109 atoms): 129 to 656 s each on one H100.", "r²SCAN+rVV10 single points that steer the search in the DFT code, 8 runs (109 atoms): 68 to 155 s each on one H100.", "search for sites and paths on the learned potential PET-MAD-S v1.6.0, corrected to the DFT points so far, 2 runs (109 atoms): 677 to 763 s each on 16 vCPUs (AMD EPYC, Intel Xeon).", "RPBE relaxation of a bulk metal in the DFT code (2 atoms): 9 s on 8 vCPUs (AMD EPYC).", "RPBE relaxation of a clean slab, 2 runs (108 atoms): 930 to 3,519 s each on 16 vCPUs (Intel Xeon).", "RPBE single point of a clean slab, with the search for lower states, in the DFT code (108 atoms): 2,625 s on 16 vCPUs (AMD EPYC 9755).", "RPBE states of a free atom in the DFT code (1 atoms): 17 s on 8 vCPUs (AMD EPYC).", "RPBE points that settle a minimum, and its search for lower states, in the DFT code, 5 runs (109 atoms): 85 to 190 s each on one H100.", "RPBE points that settle a saddle, and its search for lower states, in the DFT code, 8 runs (109 atoms): 83 to 199 s each on one H100.", "RPBE single points that steer the search in the DFT code, 3 runs (109 atoms): 57 to 77 s each on one H100."]}